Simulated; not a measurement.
{"formula": "AlAs", "space_group": "P4_2/mnm", "property": "spin–orbit splittings at the band edges", "method": {"name": "r²SCAN with spin–orbit coupling", "program": "dft", "known_error": "In our tests on 11 semiconductors with no atom heavier than tellurium, r²SCAN's split-off energies were typically 5% under the measured ones (in Carrier and Wei, arXiv:cond-mat/0403409), while its gaps are usually too narrow, and its spin splittings have had only one test against measurement (Sakano et al., arXiv:1205.3005)."}, "notes": ["The bands, and so the gap, were made self-consistent with spin–orbit coupling, with no atom moved.", "The crystal has an inversion, which with time reversal keeps every level twofold, so no band's spins are split.", "The remaining notes are on the crystal's structure and ground state.", "The gap in r²SCAN is typically 20 to 30% too narrow, by our tests."], "values": {"r²SCAN_gap_without_the_coupling_eV": 1.79, "r²SCAN_gap_with_the_coupling_eV": 1.73, "valence_top_at": "Γ", "conduction_bottom_at": "A", "valence_spin_splitting_meV": 0, "valence_spin_splitting_coefficient_α_eV_Å": 0, "conduction_spin_splitting_meV": 0, "conduction_spin_splitting_coefficient_α_eV_Å": 0}, "measured": ["Measured on AlAs (F-43m): band gap 2.16 eV (298 K).", "Measured on AlAs (zincblende, F-43m): band gap 2.23 eV (0 K).", "Measured on AlAs (zincblende, F-43m): band gap 2.15 eV (300 K, indirect, excitonic gap, photoluminescence)."], "structure": {"cell": {"a": 6.894, "c": 4.034}, "sites": [["Al", "4f", 0.1722, 0.1722, 0], ["As", "4g", 0.1867, 0.8133, 0]], "relaxed_in": "r²SCAN", "starting_structure": "a calculated one from the Alexandria database"}, "ground_state": {"method": "r²SCAN", "program": "dft", "energy_above_hull_meV_per_atom": 73, "magnetic_order": "none"}, "notes_on_the_results": {"notes": ["Without the coupling, neither edge is a threefold level that lies clear of the other bands, so no split-off energy is given.", "The remaining notes are on the crystal's structure and ground state.", "The crystal lies 73 meV per atom above another structure of this formula, a measured one (COD 1540257) in space group F-43m."]}, "run_times": {"this_property": ["r²SCAN+SOC single point with band energies (8 atoms, 48 k-points, with a search for the band edges over many further k-points): 7 s on 16 vCPUs (AMD EPYC)."]}}